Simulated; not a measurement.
{"material": "amorphous Si₉₃H₇ at 2.280 g/cm³", "family": "covalent amorphous films", "design": {"base": "Si", "second": "H", "second_percent": 7, "third": null, "third_percent": 0, "fourth": null, "fourth_percent": 0, "packing": 99}, "nominal_atomic_percent": {"H": 7.0, "Si": 93.0}, "method": "One cell of this glass, which learned potentials quenched from the melt and DFT then relaxed. One cell's values scatter about the glass's. Springs hindered gas molecules from forming while it was hot, and where there is Si they also hinder any O from bonding to C or H. The density is an input. So fast a quench leaves far more dangling bonds than a real film has, and the composition may really crystallise or unmix. VASP then calculated the cells in r²SCAN+rVV10 at one k-point, without spin. A cell counts as relaxed if no force is over 0.15 eV/Å. A learned potential proposes how the ions follow a strain or a field, and directions in which it slides are pinned. That can leave one cell's modulus a fifth too high. The moduli are Voigt's averages, an upper bound. Neighbours are counted within 0.4 Å of the sum of their covalent radii but not across four-membered rings, and their means are over the atoms other than hydrogen. The mean bond length averages each kind of bond's median, and leaves out bonds to hydrogen. The formation energy is from the elements' crystals and molecules, whose runs had their own cutoff and k-meshes, with no correction. The electrons' responses are plain r²SCAN's. The spectrum is of independent electrons on a finer mesh, with the empty bands raised by HSE06's shift. The index is at 633 nm, from ε∞ in a finite field, with that spectrum's dispersion. A defect's absorption can pull a cell's index below √ε∞.", "check_against_measurements": {"summary": "Against measurements on deposited films, at their measured densities, this method's mean error, and its root-mean-square error in a change, were: Young's modulus 15% high and 31% (9 cases, and 4 with no value); index 31% high and 76% (10 cases, and 7 with no value); dielectric constant κ 4% low and 23% (13 cases, and 1 with no value). Over amorphous materials of all sorts, they were 1% high and 2% for 50 bond lengths, and 1% high and 13% for 53 coordination numbers. The index did no better than predicting no change. No formation energy or thermal conductivity was compared.", "properties": {"Young's modulus": {"bar": "missed, with an error in a change of 31%, against a bar of 22% and 143% for predicting no change", "least_change_taken_as_resolved": "37%"}, "dielectric constant κ": {"bar": "missed, with an error in a change of 23%, against a bar of 15% and 40% for predicting no change", "least_change_taken_as_resolved": "27%"}, "mean bond length": {"bar": "missed, with an error in a change of 2.7% among films, against a bar of 2% and 22% for predicting no change", "least_change_taken_as_resolved": "4%"}, "mean coordination number": {"bar": "missed, with an error in a change of 13% (15% among films), against a bar of 10% and 69% for predicting no change", "least_change_taken_as_resolved": "17%"}}, "failed": {"refractive index": "an error in a change of 76%, against a bar of 3.5% and 18% for predicting no change"}}, "atoms_in_the_cell": {"H": 8, "Si": 99}, "density_g_per_cm3": 2.28, "youngs_modulus_gpa": 101.404, "mean_coordination": 4.0, "mean_bond_length_angstrom": 2.356, "formation_energy_ev_per_atom": 0.283, "pressure_gpa": 0.611, "bulk_modulus_gpa": 75.119, "shear_modulus_gpa": 39.766, "hse06_gap_between_levels_at_gamma_ev": 0.286, "failures": ["It gave no response to a field. Its gap in r²SCAN is under 0.25 eV, which is too narrow for a finite field."], "structure_from_the_learned_potential": {"cubic_cell_side_angstrom": 12.664, "positions_angstrom": {"H": [[5.48, 11.569, 2.549], [7.94, 8.607, 0.938], [9.924, 4.034, 10.822], [6.228, 7.801, 2.8], [0.746, 12.574, 5.186], [7.842, 11.76, 8.505], [0.711, 7.871, 3.879], [0.759, 5.666, 4.649]], "Si": [[9.925, 6.857, 11.957], [12.603, 1.045, 10.395], [3.715, 5.74, 6.188], [8.813, 5.967, 3.421], [4.804, 1.91, 2.071], [2.056, 12.644, 5.922], [5.505, 7.142, 6.936], [2.652, 7.345, 9.186], [11.888, 9.619, 0.415], [4.376, 3.463, 6.171], [1.722, 1.046, 11.931], [11.755, 12.005, 2.867], [10.861, 6.082, 8.562], [9.8, 4.545, 12.228], [8.801, 2.377, 8.897], [0.471, 4.935, 10.945], [12.363, 8.656, 6.66], [2.936, 0.813, 2.771], [11.148, 0.09, 6.619], [5.556, 9.089, 5.552], [7.511, 6.051, 7.313], [1.801, 2.864, 2.78], [1.902, 9.013, 7.391], [3.168, 8.727, 5.334], [11.748, 1.101, 4.505], [9.272, 8.304, 3.212], [1.979, 11.327, 7.802], [5.18, 5.226, 3.221], [0.563, 2.382, 0.875], [6.307, 4.486, 10.786], [3.941, 10.027, 11.153], [5.391, 11.458, 5.94], [10.153, 10.48, 3.807], [11.407, 10.441, 9.566], [6.169, 3.833, 4.754], [8.627, 1.046, 10.817], [2.455, 10.06, 3.54], [8.409, 1.387, 2.388], [5.561, 6.885, 0.257], [8.231, 10.238, 11.19], [6.82, 10.894, 2.549], [10.592, 3.762, 8.455], [12.629, 3.183, 9.45], [7.209, 9.852, 0.552], [5.391, 10.095, 9.384], [11.805, 6.813, 10.553], [2.172, 8.51, 11.198], [2.76, 5.431, 10.812], [3.581, 11.928, 4.376], [10.72, 0.562, 11.732], [6.972, 5.647, 1.76], [10.947, 10.495, 5.954], [7.253, 4.087, 8.702], [6.255, 6.804, 10.728], [4.264, 11.475, 0.213], [5.219, 0.727, 9.271], [3.703, 3.999, 1.942], [10.387, 2.432, 2.96], [10.682, 7.836, 1.296], [3.449, 8.502, 2.144], [4.945, 7.812, 9.066], [4.297, 11.65, 8.048], [8.308, 7.921, 10.587], [11.675, 4.532, 5.203], [7.208, 0.312, 5.427], [1.826, 5.71, 7.601], [9.032, 1.239, 6.821], [1.212, 6.512, 3.494], [0.62, 2.891, 4.775], [7.22, 11.93, 9.859], [1.964, 3.444, 8.333], [12.406, 6.189, 1.687], [12.313, 6.272, 6.732], [0.744, 10.675, 1.985], [5.324, 2.902, 8.209], [7.584, 1.653, 0.154], [3.524, 5.697, 0.303], [9.861, 3.404, 6.2], [10.432, 10.93, 11.687], [8.151, 4.875, 5.444], [2.313, 2.311, 6.297], [6.916, 8.849, 3.601], [11.348, 1.062, 1.295], [6.535, 1.853, 3.681], [12.118, 4.35, 0.273], [9.025, 7.468, 8.39], [12.627, 8.974, 10.928], [4.991, 9.175, 0.486], [3.515, 6.771, 3.959], [3.89, 1.554, 11.08], [7.553, 4.002, 0.115], [8.43, 12.059, 3.656], [10.374, 9.288, 7.825], [10.803, 4.78, 3.044], [1.919, 7.395, 0.679], [3.883, 3.598, 9.934], [5.376, 0.91, 0.094], [2.209, 12.161, 0.97], [12.566, 12.235, 8.574]]}}, "structure_relaxed_by_dft": {"cubic_cell_side_angstrom": 12.664, "positions_angstrom": {"H": [[5.519, 11.687, 2.479], [7.912, 8.641, 0.97], [9.902, 3.903, 10.856], [6.143, 7.85, 2.756], [0.731, 12.486, 5.235], [7.944, 11.724, 8.482], [0.616, 7.805, 3.95], [0.848, 5.547, 4.599]], "Si": [[9.889, 6.795, 11.965], [12.607, 1.06, 10.42], [3.73, 5.748, 6.139], [8.787, 5.98, 3.462], [4.809, 1.903, 2.068], [2.042, 12.618, 5.962], [5.537, 7.137, 6.874], [2.686, 7.45, 9.007], [11.95, 9.557, 0.421], [4.355, 3.452, 6.145], [1.734, 1.1, 11.935], [11.744, 11.995, 2.88], [10.85, 6.05, 8.591], [9.796, 4.477, 12.24], [8.795, 2.36, 8.927], [0.456, 4.934, 10.966], [12.352, 8.639, 6.664], [2.934, 0.814, 2.778], [11.148, 0.056, 6.638], [5.541, 9.113, 5.524], [7.527, 6.038, 7.297], [1.802, 2.862, 2.83], [1.905, 9.046, 7.319], [3.175, 8.725, 5.277], [11.735, 1.088, 4.526], [9.208, 8.324, 3.169], [1.985, 11.338, 7.86], [5.188, 5.234, 3.233], [0.577, 2.385, 0.908], [6.332, 4.497, 10.79], [3.917, 10.018, 11.078], [5.387, 11.484, 5.949], [10.132, 10.468, 3.812], [11.418, 10.434, 9.612], [6.175, 3.849, 4.778], [8.601, 1.007, 10.842], [2.49, 10.09, 3.52], [8.397, 1.396, 2.407], [5.556, 6.874, 0.21], [8.333, 10.21, 11.195], [6.82, 10.956, 2.506], [10.597, 3.741, 8.469], [12.658, 3.187, 9.443], [7.222, 9.898, 0.521], [5.434, 10.13, 9.346], [11.78, 6.799, 10.577], [2.21, 8.429, 11.121], [2.714, 5.512, 10.848], [3.576, 11.956, 4.403], [10.714, 0.589, 11.753], [6.974, 5.677, 1.763], [10.934, 10.452, 5.964], [7.257, 4.092, 8.691], [6.26, 6.816, 10.693], [4.18, 11.51, 0.116], [5.245, 0.776, 9.273], [3.688, 3.99, 1.984], [10.376, 2.419, 2.995], [10.643, 7.807, 1.271], [3.476, 8.587, 2.066], [5.0, 7.831, 8.998], [4.297, 11.702, 8.054], [8.329, 7.892, 10.587], [11.687, 4.506, 5.241], [7.211, 0.316, 5.44], [1.839, 5.716, 7.58], [9.025, 1.222, 6.847], [1.161, 6.488, 3.475], [0.611, 2.865, 4.807], [7.303, 11.862, 9.839], [2.011, 3.477, 8.353], [12.244, 6.098, 1.79], [12.295, 6.256, 6.769], [0.737, 10.671, 1.994], [5.302, 2.95, 8.203], [7.575, 1.62, 0.173], [3.502, 5.699, 0.353], [9.872, 3.372, 6.22], [10.51, 10.929, 11.742], [8.174, 4.853, 5.455], [2.308, 2.289, 6.332], [6.843, 8.9, 3.55], [11.348, 1.066, 1.318], [6.527, 1.865, 3.702], [12.118, 4.334, 0.291], [9.03, 7.456, 8.387], [12.661, 8.934, 10.899], [5.012, 9.19, 0.374], [3.485, 6.797, 3.837], [3.899, 1.633, 11.064], [7.543, 3.978, 0.147], [8.434, 12.068, 3.662], [10.391, 9.278, 7.87], [10.746, 4.762, 3.114], [1.926, 7.442, 0.657], [3.975, 3.716, 10.0], [5.365, 0.918, 0.084], [2.162, 12.194, 0.979], [12.562, 12.231, 8.608]]}}, "run_times": ["melt and quenches on learned NEPs in LAMMPS, and an anneal on PET-MAD-S 1.6, 6 runs (102 to 108 atoms): 4,293 to 7,049 s each on 4 vCPUs (AMD EPYC).", "r²SCAN+rVV10 relaxation in VASP, 6 runs (102 to 108 atoms): 236 to 539 s each on 16 vCPUs (AMD EPYC, Intel Xeon).", "r²SCAN response to a field in VASP, 2 runs (102 to 107 atoms): 678 to 1,486 s each on 16 vCPUs (AMD EPYC, Intel Xeon).", "r²SCAN+rVV10 force constants in VASP, 2 runs (102 to 107 atoms): 411 to 452 s each on 16 vCPUs (AMD EPYC).", "r²SCAN+rVV10 elastic constants in VASP, 6 runs (102 to 108 atoms): 392 to 953 s each on 16 vCPUs (AMD EPYC, Intel Xeon).", "HSE06 levels in VASP, 4 runs (102 to 107 atoms): 60 to 134 s each on 16 vCPUs (AMD EPYC, Intel Xeon).", "r²SCAN optical spectrum in VASP, 4 runs (102 to 107 atoms): 237 to 341 s each on 16 vCPUs (AMD EPYC, Intel Xeon).", "r²SCAN response to a field in VASP, with no result, 2 runs: 27 to 77 s each on 16 vCPUs (AMD EPYC, Intel Xeon)."]}